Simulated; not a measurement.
{"subject": "Diffusion of one S adatom on monolayer 1T-HfS₂", "series": ["Adatoms on monolayer 1T-HfS₂, in which the adatom changes", "S adatoms on free-standing monolayers, in which the monolayer changes"], "substrate": "The cell has Hf₁₆S₃₂ and one adatom, in 14.53 × 14.53 Å at 60°, and is 18.4 Å high. The sheet is free-standing, with no atom held, and its unstrained r²SCAN+rVV10 lattice constant is 3.634 Å. The clean slab was relaxed in each semilocal method, also from one random shake, which found nothing lower by over 0.02 eV.", "method": {"r²SCAN+rVV10": "Plane-wave PAW in the DFT code, with a cutoff of 450 eV (the middle of a smooth one), 2 × 2 k-points centred on Γ, Gaussian smearing of 0.01 eV extrapolated to zero, and a dipole correction. Spin is collinear, with a free moment. Each site and saddle is converged to 0.03 eV/Å on DFT's own forces, and each saddle's DFT curvature along its path is negative or nearly zero, unless a doubt says otherwise. Forces had an SCF tolerance of 1e-6 eV an atom, which is looser than the default. Each energy had the default, and the program's search for lower electronic states.", "rev-vdW-DF2": "Converged in the same way at its own lattice constant (-0.1%), with a cutoff of 420 eV. Its points began at r²SCAN+rVV10's, and it had no search of its own for other sites or paths.", "PBEsol": "Converged in the same way at its own lattice constant (-1.0%), with a cutoff of 420 eV. Its points began at r²SCAN+rVV10's, and it had no search of its own for other sites or paths.", "HSE06+D3(BJ)": "Single points on r²SCAN+rVV10's structures, at 420 eV, with the search for lower electronic states. D3 has its published weights, under which its coefficients can jump along a path, so the barriers are HSE06's without it. Only each route's highest saddle was repeated.", "search": "The learned potential PET-MAD-S v1.6.0, corrected to this case's 18 r²SCAN+rVV10 points, proposed the structures. From 8 unlike places it found 3 sites and traced 5 paths between sites. Exchange with the surface's atoms isn't covered. Every energy here is DFT's, but which sites a saddle joins, and the stability of each point in other directions, rest on that corrected potential.", "left_out": "The energies have no zero-point or thermal part, and no spin–orbit coupling. The cell is neutral, and the surface has no defects but those named."}, "known_errors": ["Against 87 measured barriers on flat faces, mostly of metals, r²SCAN+rVV10's median error is 26% (0.08 eV), more often too high than too low, which misses our mark of 20%. Between cases that share an adatom or a substrate and differ by over 0.1 eV, it has the right order in 169 of 186 pairs, with a mean error of 47% of the mean difference. The measurements have errors too, and those of different laboratories sometimes differ severalfold. Only 9 of them aren't on metals (Ge(001), Si(001), TiO2(110), graphene), and there the median error is 31% (0.09 eV), or 26% in PBEsol.", "Against 26 measured adsorption energies of metal atoms, nearly all on metals, r²SCAN+rVV10's median error is 26% (0.53 eV; always guessing the measured median gives 15%), and it binds too strongly in 21. That misses our mark of 10%.", "A harder search from other starts, begun on another potential, was made for 10 random cases of this sort. It changed 1 of 8 barriers by over 0.03 eV (+0.03 eV), and 1 more had a value in only one of the searches. Rearranged structures are only met by chance, and it met one over 0.1 eV below the usual search's lowest in none of those cases. In one its lowest site was 0.4 eV (15%) higher.", "In 5 random cases on sheets, a wider cell changed barriers by a mean of 0.01 eV (2% of their mean size) and at most 0.02 eV, and adsorption energies by a mean of 0.03 eV (1% of their mean size) and at most 0.08 eV. In 1 case the larger cell gave no barrier."], "meanings": "An adsorption energy is from the clean slab and the free atom, and is negative where the atom binds. A barrier for hopping is the highest saddle on the lowest route that was found from the adatom's lowest site to a copy of it, less that site's energy. A structure counts as rearranged, and not as a site, if an atom of the slab has left its place, or if the adatom lies over 2 Å below where it would touch the slab from above (by covalent radii).", "energies_eV": {"barrier for hopping, in the easiest direction": {"r²SCAN+rVV10": 0.605, "rev-vdW-DF2": 0.549, "PBEsol": 0.53, "HSE06": 0.675}, "adsorption energy": {"r²SCAN+rVV10": -2.026, "rev-vdW-DF2": -2.25, "PBEsol": -2.614, "HSE06+D3(BJ)": -2.2}}, "agreement_between_methods": ["The barrier for hopping spans 0.145 eV among these 4 methods, or 25% of their mean size.", "The adsorption energy spans 0.588 eV among these 4 methods, or 26% of their mean size.", "They agree on the sign of each energy that more than one of them gives."], "rates_per_second": {"about": "At 25, 100, 250 and 400 °C, for crossing one copy of that saddle from the site that its barrier counts from, by transition-state theory with no tunnelling or recrossing. Every method takes r²SCAN+rVV10's prefactors, which treat the adatom alone, on a held slab, as a quantum harmonic oscillator. The prefactors haven't been checked against measurements, and an error of 0.1 eV in a barrier changes a rate 49-fold at 25 °C and 5.6-fold at 400 °C.", "hopping, in the easiest direction": {"prefactor": "1.3e13, 1.2e13, 1.2e13, 1.2e13 (from vibrations of 6.4, 8.1 and 11.3 THz at the site, and 4.7 and 10.9 THz across the saddle)", "r²SCAN+rVV10": "7.5e2, 8.2e4, 1.7e7, 3.4e8", "rev-vdW-DF2": "6.6e3, 4.7e5, 6.1e7, 9.0e8", "PBEsol": "1.4e4, 8.4e5, 9.2e7, 1.3e9", "HSE06": "4.9e1, 9.3e3, 3.7e6, 1.0e8", "fastest_over_slowest": "2.8e2, 91, 25, 12"}}, "routes_in_r²SCAN+rVV10": {"barrier for hopping, in the easiest direction": "Routes of this height span the whole plane. On the corrected potential one of them has 4 moves, of 0.8, 1.3, 0.8 and 1.5 Å, and advances by (1.8, -3.1) Å."}, "sites_and_saddles_in_r²SCAN+rVV10": {"lowest site": {"nearest_neighbours_A": "1 S at 2.08, 1 Hf at 2.58, 1 Hf at 2.61", "height_over_the_clean_slab's_outermost_atom_A": 0.65, "most_displaced_atom_of_the_slab": "S, by 1.22 Å, with its neighbours 1 S at 2.08, 1 Hf at 2.58, 1 Hf at 2.61 Å", "adatom's_Bader_charge_e": -0.55, "adatom's_Hirshfeld_moment_muB": 0.0, "highest_filled_and_lowest_empty_level_at_the_sampled_k_points_from_the_vacuum_eV": {"r²SCAN+rVV10": [-6.65, -5.09], "HSE06+D3(BJ)": [-6.98, -4.9]}, "atoms_around_the_adatom_A": "S 0.00 0.00 0.00; S 2.08 0.00 0.00; Hf -0.93 -1.23 -2.07; Hf 1.04 1.80 -1.58; S -2.79 -0.13 -0.68; S -0.91 3.11 -0.55; S -0.83 -3.33 -0.65; S -0.66 0.92 -3.33; Hf 3.01 -1.23 -2.07; Hf -2.61 1.97 -2.10; S 1.04 -2.12 -3.34"}, "saddle of the hop": {"energy_over_the_lowest_site_eV": 0.605, "place": "1.0 Å from the site above a chalcogen of the lower plane", "nearest_neighbours_A": "2 S at 2.31, 1 Hf at 2.36", "height_over_the_clean_slab's_outermost_atom_A": 0.97, "most_displaced_atom_of_the_slab": "S, by 0.43 Å", "adatom's_Bader_charge_e": -0.3, "adatom's_Hirshfeld_moment_muB": 0.0, "highest_filled_and_lowest_empty_level_at_the_sampled_k_points_from_the_vacuum_eV": {"r²SCAN+rVV10": [-6.44, -5.08], "HSE06+D3(BJ)": [-6.76, -4.88]}, "adatom's_rough_share_of_the_motion_along_the_path": 0.77, "atoms_around_the_adatom_A": "S 0.00 0.00 0.00; S -1.08 -1.90 -0.76; S 1.11 1.88 -0.76; Hf -0.95 0.55 -2.10; S 2.76 -1.60 -0.93; S -2.89 1.67 -0.89; Hf 2.73 0.54 -2.32; Hf 0.90 -2.64 -2.32; S 0.81 -0.47 -3.62"}, "other site 1": {"energy_over_the_lowest_site_eV": 0.137, "place": "a bond's middle", "nearest_neighbours_A": "1 S at 2.03, 1 Hf at 2.51", "height_over_the_clean_slab's_outermost_atom_A": 1.43, "most_displaced_atom_of_the_slab": "Hf, by 0.55 Å", "adatom's_Bader_charge_e": -0.32, "adatom's_Hirshfeld_moment_muB": 0.0, "highest_filled_and_lowest_empty_level_at_the_sampled_k_points_from_the_vacuum_eV": {"r²SCAN+rVV10": [-6.43, -5.07]}, "atoms_around_the_adatom_A": "S 0.00 0.00 0.00; S 1.30 0.76 -1.37; Hf -0.82 -0.47 -2.32; S -0.91 -2.81 -1.33; S -2.89 0.62 -1.33; S 2.80 -2.59 -1.42; S -0.84 3.72 -1.42; Hf 2.87 -0.59 -2.96; Hf 0.92 2.79 -2.96"}}, "clean_surface": {"band_edges_on_a_Γ_centred_3x3_mesh_from_the_vacuum_eV": {"r²SCAN+rVV10": [-6.71, -5.08], "HSE06+D3(BJ)": [-7.02, -4.89]}, "the_same_at_the_k_points_of_the_adatom's_runs,_which_can_miss_the_edges": {"r²SCAN+rVV10": [-6.71, -5.08], "HSE06+D3(BJ)": [-7.02, -4.89]}}, "free_atom": {"moment_muB": {"r²SCAN+rVV10": 2.0, "rev-vdW-DF2": 2.0, "PBEsol": 2.0, "HSE06+D3(BJ)": 2.0}}, "run_times": ["r²SCAN+rVV10 scan of a sheet's lattice constant in the DFT code (3 atoms): 15 s on 8 vCPUs (AMD EPYC).", "r²SCAN+rVV10 relaxation of a clean slab (48 atoms): 100 s on 16 vCPUs (AMD EPYC).", "search for sites and paths on the learned potential PET-MAD-S v1.6.0 (49 atoms): 72 s on 8 vCPUs (AMD EPYC).", "r²SCAN+rVV10 single points that steer the search in the DFT code, 5 runs (49 atoms): 16 to 20 s each on one H100.", "search for sites and paths on the learned potential PET-MAD-S v1.6.0, corrected to the DFT points so far, 2 runs (49 atoms): 85 to 144 s each on 8 vCPUs (Intel Xeon).", "r²SCAN+rVV10 points that settle a minimum, and its search for lower states, in the DFT code, 2 runs (49 atoms): 27 to 29 s each on one H100.", "r²SCAN+rVV10 points that settle a saddle, and its search for lower states, in the DFT code (49 atoms): 53 s on one H100.", "r²SCAN+rVV10 single point of a clean slab, with the search for lower states, in the DFT code (48 atoms): 96 s on 16 vCPUs (AMD EPYC).", "r²SCAN+rVV10 states of a free atom in the DFT code (1 atoms): 236 s on 8 vCPUs (AMD EPYC).", "r²SCAN+rVV10 single point of a clean slab, for its band edges, in the DFT code (48 atoms): 9 s on one H200.", "r²SCAN+rVV10 single points for the adatom's vibrations in the DFT code, 2 runs (49 atoms): 16 to 21 s each on one H100.", "rev-vdW-DF2 scan of a sheet's lattice constant in the DFT code (3 atoms): 22 s on 8 vCPUs (AMD EPYC).", "rev-vdW-DF2 relaxation of a clean slab, 2 runs (48 atoms): 21 to 74 s each on 16 vCPUs (AMD EPYC).", "rev-vdW-DF2 single point of a clean slab, with the search for lower states, in the DFT code (48 atoms): 48 s on 16 vCPUs (AMD EPYC).", "rev-vdW-DF2 states of a free atom in the DFT code (1 atoms): 130 s on 8 vCPUs (AMD EPYC).", "rev-vdW-DF2 points that settle a minimum, and its search for lower states, in the DFT code, 2 runs (49 atoms): 22 to 23 s each on one H100.", "rev-vdW-DF2 points that settle a saddle, and its search for lower states, in the DFT code (49 atoms): 33 s on one H100.", "PBEsol scan of a sheet's lattice constant in the DFT code (3 atoms): 12 s on 8 vCPUs (AMD EPYC).", "PBEsol relaxation of a clean slab, 2 runs (48 atoms): 11 to 49 s each on 16 vCPUs (AMD EPYC).", "PBEsol single point of a clean slab, with the search for lower states, in the DFT code (48 atoms): 43 s on 16 vCPUs (AMD EPYC).", "PBEsol states of a free atom in the DFT code (1 atoms): 37 s on 8 vCPUs (AMD EPYC).", "PBEsol points that settle a minimum, and its search for lower states, in the DFT code, 2 runs (49 atoms): 22 to 24 s each on one H100.", "PBEsol points that settle a saddle, and its search for lower states, in the DFT code (49 atoms): 29 s on one H100.", "HSE06+D3(BJ) single point of a clean slab, with the search for lower states, in the DFT code (48 atoms): 32 s on one H200.", "HSE06+D3(BJ) states of a free atom in the DFT code (1 atoms): 141 s on 8 vCPUs (AMD EPYC 9755).", "HSE06+D3(BJ) single point of a clean slab, for its band edges, in the DFT code (48 atoms): 13 s on one H200.", "HSE06+D3(BJ) single points, with the search for lower states, in the DFT code (49 atoms): 42 s on one H100."]}